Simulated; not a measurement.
{"formula": "C16H8O10V2", "space_group": "I4_122", "property": "altermagnetism and spin splitting", "method": {"name": "r²SCAN+rVV10", "program": "dft", "known_error": "Its classing of a given order agreed with a second analysis for all 137 antiferromagnets in our tests, and r²SCAN overstated the largest splitting by 40% in the one metal that we set against photoemission (Yang et al., arXiv:2405.12575)."}, "notes": ["These values belong to the calculated collinear order, which may well not be the real one, and another order would have others.", "The remaining notes are on the crystal's structure and ground state.", "Without a U, the gap in r²SCAN+rVV10 of a compound with moments on an open d shell can be several times too narrow.", "r²SCAN+rVV10 can choose the wrong magnetic order, or give one to a crystal that really has none."], "structure": {"cell": {"a": 15.106, "c": 12.076}, "sites": [["V", "8e", 0.1896, 0.8104, 0], ["H", "8c", 0, 0, 0.1165], ["H", "8f", 0.6874, 0.25, 0.125], ["H", "16g", 0.0664, 0.6258, 0.8276], ["C", "8c", 0, 0, 0.2061], ["C", "8c", 0, 0, 0.439], ["C", "16g", 0.0382, 0.5695, 0.8703], ["C", "16g", 0.0403, 0.5684, 0.9856], ["C", "16g", 0.0886, 0.64, 0.0449], ["O", "8f", 0.7512, 0.25, 0.125], ["O", "16g", 0.103, 0.7108, -0.0078], ["O", "16g", 0.1138, 0.6234, 0.1423]], "relaxed_in": "r²SCAN+rVV10", "starting_structure": "a measured one from the Crystallography Open Database"}, "values": {"is_altermagnet": true, "largest_spin_moment_within_a_sphere_μB": 1.47, "wave_type": "d", "mean_splitting_in_the_top_1_eV_of_filled_states_eV": 0.009, "mean_splitting_in_the_bottom_1_eV_of_empty_states_eV": 0.008, "largest_splitting_in_those_filled_states_eV": 0.054, "is_clearly_below_other_sorts_of_order": false, "best_other_order_less_best_altermagnet_meV_per_magnetic_atom": 0.0}, "ground_state": {"method": "r²SCAN+rVV10", "program": "dft", "energy_above_hull_meV_per_atom": 175, "magnetic_order": "antiferromagnetic"}, "notes_on_the_results": {"notes": ["In the calculated order, spins are opposed in all of the V–V pairs at 3.53 Å. The real crystal's pattern can be another.", "It is an altermagnet, of d-wave type. No translation or inversion takes one spin's atoms to the other's, but a fourfold screw rotation does. So the two spins' bands are split, with a sign that changes across two surfaces through Γ. Of the orders that were searched, the best that isn't an altermagnet lies within 0.5 meV per V of it, which is too close to rank. That compares the best order of each sort on the structure and k-points of the search's rougher runs, and so leaves out what each gains by relaxing. The two oppose about the same shares of the near pairs of spins, so a list of orders by those shares may show them as one. An order that alternates from cell to cell is no altermagnet. For each of the 3 distinct ways to double the cell, the one that is most like this order was also run, with no atom moved from this order's own relaxed structure. The lowest of those, which alternates across the (100) planes, lies within 0.5 meV per V of it, which is too close to rank. The energy that is given for the best other order counts the lowest of the doubled cells too.", "The splittings leave out spin–orbit coupling, and are between each band and the same band of the other spin at its k-point. A mean splitting is over a mesh of 251 k-points that is skewed to keep off the planes where symmetry allows no splitting. The largest splitting found in the top 1 eV of the filled states is 0.054 eV, between −0.05 and 0.00 eV from the valence top, at the zone-boundary point k = (0.5, 0.5, 0). Bands are paired in order of energy, which understates a splitting where they cross. Here k is in the reciprocal axes of the conventional cell."]}, "run_times": {"this_property": ["r²SCAN+rVV10 single point with band energies (72 atoms, 3×3×3 k-mesh, bands at 125 k-points, spin-polarised): 6.0 min on 16 vCPUs (AMD EPYC).", "r²SCAN+rVV10 single point, 4 runs (spin-polarised): from 53 s (72 atoms, 24 k-points) to 2.3 min (144 atoms, 12 k-points) on 16 vCPUs (AMD EPYC), summing to 6.3 min.", "Together these used 3.3 vCPU-hours."]}}